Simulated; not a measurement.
{"formula": "CaAu3Ge", "space_group": "I4mm", "property": "optical response and colour of a metal", "method": {"name": "r²SCAN", "program": "dft", "known_error": "In our tests on 21 metals, its reflectance near 633 nm missed the measured one by 4 percentage points in the median, but by 19 to 28 in copper, TiN and AuAl₂, and in an earlier test by 38 in VN."}, "notes": ["The spectrum is that of independent particles, without local fields or spin–orbit coupling. The free electrons' damping isn't calculated, but taken as 0.1 eV. The transitions between bands are smeared by 0.1 eV, and their lifetimes, which would smooth peaks and dips, are left out.", "A reflectance is a flat surface's at normal incidence, and the colour is that of its mirror reflection in daylight. They and ε are means over polarisations. The film is free-standing and has that mean ε, and the sunlight is AM1.5G. The sphere is far smaller than the wavelength, and a value for a range is a mean over photon energy. The dip is the lowest clear local minimum from 390 to 750 nm, and its place is only rough.", "r²SCAN puts the filled d bands of Au too high, so any transitions from them begin too low, in a true metal by some tenths of an eV.", "The lowest plasmon is taken as the first energy at which ε₁ rises through zero with an ε₂ under 2, or under 5 if that zero is sharp. The strongest peak of energy loss can lie far higher. Over 8 eV ε₁ often grazes zero, so the plasmon can be many eV wide, and another zero could have counted. Its energy hasn't been tested against measurement."], "caution": "The crystal's structure or ground state is in some doubt; see the notes after the results.", "values": {"unscreened_plasma_energy_of_free_electrons_eV": 5.7, "polarisation_of_plasmon_and_onset": "none, as they are those of the mean ε", "lowest_plasmon_eV": 10.58, "interband_onset_eV": null, "reflectance_percent": {"450 nm": 60, "550 nm": 62, "633 nm": 60, "650 nm": 59}, "permittivity_at_633_nm": {"ε1": -6.7, "ε2": 17}, "dip_in_reflectance": {"wavelength_nm": 690, "reflectance_percent": 58}, "interband_ε2": {"0.5 eV": 32, "0.75 eV": 17, "1 eV": 18, "1.25 eV": 23, "1.5 eV": 22, "2 eV": 16, "3 eV": 6.8, "5 eV": 5.8}, "plasmonic_quality_−ε1/ε2_at_633_nm": 0.38, "colour_CIELAB": {"L*": 83, "a*": -4, "b*": 1, "C*": 5}, "sunlight_absorbed_by_an_opaque_piece_percent": 36, "daylight_through_a_10_nm_film_percent": 27, "width_of_hyperbolic_range_eV": 0.0, "absorption_of_a_small_sphere_in_water_um2_per_um3": {"400 to 700 nm": 24, "700 to 1350 nm": 6.3}, "mean_interband_ε2_from_800_to_2500_nm": 21}, "structure": {"cell": {"a": 4.465, "c": 10.615}, "sites": [["Ca", "2a", 0, 0, 0], ["Au", "2a", 0, 0, 0.4029], ["Au", "4b", 0, 0.5, 0.2429], ["Ge", "2a", 0, 0, 0.6316]], "relaxed_in": "r²SCAN", "starting_structure": "a guess, made by putting other elements into another crystal's structure, and relaxing or resizing it with learned potentials"}, "ground_state": {"method": "r²SCAN", "program": "dft", "energy_above_hull_meV_per_atom": 50, "magnetic_order": "none"}, "notes_on_the_results": {"notes": ["The mean ε₁ first rises through zero at 6.76 eV, but with an ε₂ of 3.3 that is too damped to count as a plasmon. With such a loss a zero counts only if its width is under a fifth of its energy, and this one's width is 3.76 eV. The lowest zero that is sharp, or has little loss, is the plasmon at 10.58 eV. By axis, the lowest plasmons are: none under 8 eV (a zero at 6.76 eV is too damped) across c and 3.43 eV along c.", "Up to 8 eV, the mean ε₂ of the transitions between bands has a local peak of 24 at 1.4 eV. It is already over 1 at 0.3 eV, the lowest energy that is looked at, so no onset is given. A clear window, in which it stays under 1 just above the plasmon, is looked for only where the plasmon lies under 5 eV.", "At 633 nm, by axis, ε is −2.6 + 17i across c and −15 + 19i along c. Depending on the polarisation, it reflects 54% across c and 71% along c, a contrast of 17 points.", "Between 0.5 and 5 eV, a small sphere of it in water absorbs with its most prominent peak at 3.24 eV, where its cross-section for each volume is 64 μm² per μm³ and ε is −2.3 + 3.1i for the polarisation that absorbs most. The sphere's plasmon needs ε₁ near −3.5 and a small ε₂.", "From 3.44 eV to 5.12 eV, ε₁ is negative for one polarisation and positive for another, and that is the widest of several such stretches. But to count as hyperbolic it has to be larger in size than ε₂ in both, and no such range is 0.05 eV wide. Within that stretch it comes nearest at 3.59 eV, where ε is −1.6 + 6.6i across c and 0.99 + 4.0i along c.", "The remaining notes are on the crystal's structure and ground state.", "Another structure of this formula, one built by analogy with a form of SrAu₃Ge, in space group P4/nmm, lies 23 meV per atom below the crystal."]}, "run_times": {"this_property": ["r²SCAN single point with independent-particle optics (5 atoms, 576 k-points, 79 bands, k·p interpolation between the k-points): 66 s on 4 vCPUs (Intel Xeon)."]}}